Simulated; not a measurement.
{"formula": "Ca5MgS6", "space_group": "C2/m", "property": "elastic stiffness", "method": {"name": "r²SCAN, from the stresses under strains of about 1% with the atoms relaxed, at 0 K", "program": "dft", "known_error": "In our tests of r²SCAN on semiconductors and insulators without moments, the bulk modulus was typically 6% from the measured one (167 crystals), and the shear modulus 4%, mostly too high (57)."}, "notes": ["The constants are the independent ones, in Voigt's notation, with x along a and y in the plane of a and b.", "The first three moduli are a polycrystal's, as Hill's means of Reuss's and Voigt's bounds, and they give the sound speeds and the Debye temperature. The hydrostatic bulk modulus is a single crystal's, in the limit of zero pressure. The minimum conductivity is Cahill's estimate of what vibrations alone would carry in the same solid fully disordered, at high temperature, and isn't the crystal's.", "An elastically stable crystal can still have unstable vibrations.", "The remaining notes are on the crystal's structure and ground state.", "The gap in r²SCAN is typically 20 to 30% too narrow, by our tests."], "structure": {"cell": {"a": 6.885, "b": 11.929, "c": 6.882, "beta": 109.48}, "sites": [["Ca", "2a", 0, 0, 0], ["Ca", "4g", 0, 0.3327, 0], ["Ca", "4h", 0, 0.1664, 0.5], ["Mg", "2d", 0, 0.5, 0.5], ["S", "4i", 0.2592, 0, 0.7421], ["S", "8j", 0.2426, 0.3387, 0.7439]], "relaxed_in": "r²SCAN", "starting_structure": "a calculated one from the Alexandria database"}, "values": {"bulk_modulus_GPa": 63.4, "shear_modulus_GPa": 43.4, "young_modulus_GPa": 106, "poisson_ratio": 0.22, "elastically_stable": true, "elastic_constants_GPa": {"C11": 120, "C12": 33.1, "C13": 38.1, "C22": 119, "C23": 37.8, "C33": 114, "C44": 47.6, "C55": 48.4, "C66": 42.6, "C15": -7.6, "C25": 6.8, "C35": -0.3, "C46": 6.7}, "density_g_per_cm3": 2.6, "hydrostatic_bulk_modulus_GPa": 63.4, "bulk_modulus_bounds_GPa": [63.4, 63.4], "shear_modulus_bounds_GPa": [42.9, 44.0], "universal_anisotropy_index": 0.13, "bulk_over_shear_modulus": 1.46, "young_moduli_along_x_y_z_GPa": [101, 101, 95.6], "linear_compressibilities_along_x_y_z_per_TPa": [5.23, 5.28, 5.25], "longitudinal_sound_speed_km_per_s": 6.83, "transverse_sound_speed_km_per_s": 4.09, "mean_sound_speed_km_per_s": 4.52, "debye_temperature_K": 479, "minimum_lattice_thermal_conductivity_W_per_m_K": 1.1}, "ground_state": {"method": "r²SCAN", "program": "dft", "energy_above_hull_meV_per_atom": 24, "magnetic_order": "none"}, "run_times": {"this_property": ["r²SCAN relaxation in a fixed cell for the elastic constants, 8 runs (12 atoms, 80 k-points): from 7 s to 14 s (both of those: 3 steps) on 16 vCPUs (AMD EPYC), summing to 80 s."]}}